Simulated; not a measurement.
{"material": "amorphous SiO₂/largely crystalline HfO₂ with an oxide layer of 75% Ra and 25% Y", "family": "dipole layers between amorphous silica and largely crystalline hafnia", "design": {"dopant": "Ra", "codopant": "Y", "share": 25}, "added_cations_1e14_per_cm2": {"Ra": 5.44, "Y": 1.81}, "method": "Learned potentials made this structure. NEP89 quenched the two films, and PET-MAD relaxed them, and then, with every mass set to 25 u, melted the middle of the stack at 5000 K, held it at 3200 K for 4.5 ps, cooled it to 1400 K in 9 ps and then to 100 K, and relaxed it. r²SCAN at 500 eV (PAW, Γ point, dipole correction) then relaxed it for up to 12 steps, towards 0.12 eV/Å. Atoms tagged 0 stayed where the potentials put them, and those tagged 2 moved as one body. The undoped stacks' and crystalline oxides' values were calculated beforehand in the DFT code, with the same PAW files. A threshold shift is the vacuum step of a blank, which is the same stack with a layer of HfO₂, less this stack's.", "check_against_measurements": "This method missed its check: for six elements, differences between mean shifts were 0.32 V off, where 0.25 was allowed and predicting no change gives 0.44. That supports a large change's direction, and not its size. The other quantities are unchecked. No measured shift was compared for Ra. Measured with Y alone, in other stacks: −0.14 V for 0.1 nm of its oxide, and −0.22 V for 0.7 nm (Zheng et al., IEEE Transactions on Electron Devices, 2022).", "limits": "There is no silicon channel, gate metal or fixed charge, and the layer was put at the interface by hand. The potentials have no explicit long-range electrostatics. PET-MAD's energies favour large dipoles more than r²SCAN's do, so it probably exaggerates differences between layers. The slab's free faces can set its gap. The melt's height is fixed by an assumed volume for each oxide, which the added thickness mostly repeats.", "note": "This is one small glass. Its step scatters from glass to glass by 0.6 to 1.2 V, depending on the layer, so only the mean of many is a prediction. A state's shares are as the DFT code divides it among the atoms, and another division would give other shares.", "zero_of_the_shifts": "The blank only adds HfO₂ to HfO₂, which should shift nothing, yet its vacuum step lies 0.26 ± 0.05 V from that of the stack with no layer, for an unknown cause. So the zero of these shifts is unsure by about that much, and those from the blank were mostly more negative than the measured ones.", "threshold_shift_of_all_cells_V": {"mean": -0.952, "standard_error": 0.089, "cells": 128, "mean_from_the_stack_with_no_layer": -0.687}, "r2SCAN": {"vacuum_step_hafnia_less_silica_eV": -0.428, "slab_gap_eV": 3.203, "highest_filled_state_shares": {"Si": 0.0, "O": 0.93, "Hf": 0.02, "Ra": 0.04, "Y": 0.01}, "lowest_empty_state_shares": {"Si": 0.25, "O": 0.62, "Hf": 0.02, "Ra": 0.11, "Y": 0.0}, "threshold_shift_V": -1.593, "largest_force_left_eV_per_angstrom": 0.102, "dopants": {"Ra": {"effective_coordination_number": 5.46, "oxygen_bond_angstrom": 2.801, "share_of_its_oxygens_on_Si": 0.36, "share_of_its_oxygens_on_Hf": 0.68}, "Y": {"effective_coordination_number": 5.63, "oxygen_bond_angstrom": 2.266, "share_of_its_oxygens_on_Si": 0.2, "share_of_its_oxygens_on_Hf": 0.8}}, "Si_O_Si_bridges": 43, "oxygens_on_one_Si": 9, "O_O_bonds": 0}, "structure_from_the_learned_potentials": {"cell_angstrom": [10.5, 10.5, 30.0], "elements": "Si O O Si O O Si O O O O O O O O O O O Si Si O Si O O O O Si Si O O Si O O Si Si O Si O Si Si O O O O Si Si O O O O O O O Si Si O O O Si Si Si O O Si O O O Si O O O Si O Hf Hf O Hf O O O Hf O O Hf O O O O O O Hf Hf Hf O O O O Hf O Hf Hf O O Hf Hf O O Hf O Hf Hf O Hf O Hf O Hf O O O O O Hf O O Hf O O O Hf O O O O O O O O O O O Hf O Hf O Ra O Y O O O Ra Ra O Ra Ra O O Y Ra O", "tags": "11011001011100100110111101100100010001010000011110010010001101101000101011122212211221222112121122221112122112222112111122112212112121122122111211111111111111111", "positions_angstrom": [[3.406, 9.644, 11.218], [3.233, 6.717, 9.857], [6.627, 9.704, 5.514], [8.746, 0.077, 10.876], [9.684, 6.371, 11.981], [6.718, 4.893, 7.708], [4.509, 2.993, 8.422], [5.885, 2.926, 9.274], [7.6, 8.615, 7.806], [1.961, 7.26, 17.135], [4.986, 5.664, 11.423], [0.001, 5.166, 9.786], [5.556, 5.339, 5.371], [1.045, 4.351, 6.032], [3.434, 0.15, 12.431], [8.348, 3.036, 8.372], [1.243, 9.675, 5.645], [7.334, 4.775, 10.317], [10.024, 6.601, 10.424], [0.204, 8.68, 6.422], [7.176, 6.28, 12.415], [8.825, 9.638, 13.843], [3.799, 8.161, 11.86], [1.998, 9.772, 10.347], [4.457, 6.346, 7.491], [8.227, 1.546, 11.034], [3.667, 6.616, 11.395], [7.862, 9.688, 6.591], [9.864, 2.401, 6.335], [0.601, 2.869, 11.1], [4.021, 10.445, 8.531], [7.293, 3.114, 5.923], [2.915, 6.08, 5.398], [0.483, 3.659, 9.799], [3.371, 5.82, 8.554], [4.822, 3.277, 6.842], [7.117, 3.914, 8.952], [10.08, 10.377, 9.952], [1.555, 5.878, 6.288], [6.489, 6.033, 10.977], [3.652, 4.265, 8.971], [3.831, 10.454, 5.411], [1.917, 5.953, 7.869], [3.85, 1.557, 8.62], [6.113, 4.17, 6.37], [2.447, 6.085, 13.936], [6.352, 7.269, 9.935], [0.608, 7.766, 10.338], [7.689, 9.447, 10.343], [1.891, 1.73, 6.264], [5.171, 9.845, 7.549], [1.013, 6.802, 14.262], [8.015, 0.734, 7.08], [0.844, 2.901, 6.768], [8.595, 6.583, 13.168], [9.223, 9.119, 5.913], [2.683, 10.059, 7.696], [0.941, 3.118, 8.382], [0.658, 9.221, 9.598], [7.585, 8.181, 9.353], [2.395, 0.167, 6.209], [2.594, 5.854, 12.33], [8.363, 8.053, 13.803], [8.362, 2.306, 6.901], [4.433, 9.873, 9.97], [4.749, 7.971, 5.492], [0.517, 7.113, 6.03], [4.431, 6.442, 5.877], [8.796, 7.106, 9.531], [0.293, 8.938, 8.029], [9.322, 10.051, 12.34], [5.069, 9.499, 5.95], [6.284, 8.868, 19.795], [8.554, 2.083, 20.482], [1.067, 8.398, 15.697], [3.628, 9.106, 22.809], [4.745, 7.358, 23.098], [6.11, 0.355, 24.57], [6.424, 6.094, 19.569], [3.626, 5.611, 22.81], [4.743, 0.357, 23.096], [1.11, 8.475, 19.885], [3.769, 5.643, 18.98], [7.409, 9.1, 24.199], [3.628, 2.109, 22.808], [1.84, 3.555, 20.037], [8.878, 5.604, 22.81], [6.154, 2.101, 22.612], [8.553, 0.351, 24.621], [8.867, 7.32, 21.097], [0.204, 4.931, 15.397], [2.16, 9.105, 24.203], [0.176, 7.492, 18.416], [3.304, 3.858, 24.622], [4.221, 1.974, 19.026], [3.705, 6.813, 14.622], [8.553, 3.849, 24.62], [4.743, 3.859, 23.096], [8.558, 7.352, 24.627], [7.405, 2.1, 24.196], [5.368, 0.176, 19.102], [9.371, 0.259, 21.022], [0.742, 4.129, 17.155], [2.157, 2.107, 24.198], [4.928, 7.478, 19.164], [0.861, 3.857, 24.572], [8.88, 9.1, 22.809], [2.595, 9.302, 20.714], [5.08, 7.399, 17.201], [9.997, 7.352, 23.101], [9.993, 3.852, 23.097], [0.908, 9.096, 22.619], [7.408, 5.601, 24.199], [5.764, 0.081, 17.211], [8.204, 9.121, 20.495], [3.309, 7.359, 24.629], [3.084, 2.069, 20.719], [7.19, 3.598, 20.218], [10.175, 3.152, 14.651], [7.248, 0.779, 19.613], [6.156, 9.098, 22.615], [6.116, 7.352, 24.572], [2.69, 5.473, 20.657], [9.095, 5.546, 18.892], [6.111, 3.855, 24.57], [2.157, 5.607, 24.202], [3.769, 9.271, 19.027], [0.904, 2.101, 22.614], [4.16, 3.93, 21.035], [0.132, 4.141, 19.043], [6.155, 5.602, 22.614], [10.035, 6.689, 16.505], [0.906, 5.601, 22.616], [9.614, 3.927, 20.997], [2.412, 9.824, 15.394], [3.304, 0.358, 24.62], [8.877, 2.1, 22.806], [9.654, 2.304, 18.848], [0.866, 7.352, 24.577], [0.862, 0.357, 24.571], [8.863, 8.586, 18.746], [8.064, 5.474, 20.615], [3.709, 7.35, 20.951], [9.994, 0.351, 23.097], [10.172, 9.726, 14.726], [8.449, 0.284, 17.081], [8.83, 5.488, 14.313], [5.364, 3.976, 19.057], [0.342, 9.325, 17.313], [1.065, 5.927, 19.577], [2.219, 4.716, 14.827], [7.416, 6.184, 16.752], [8.07, 2.929, 13.131], [1.863, 0.622, 20.181], [1.855, 0.913, 17.499], [1.23, 1.257, 13.179], [5.36, 4.503, 17.005], [4.33, 0.362, 21.064], [3.594, 5.768, 16.677], [4.868, 9.306, 14.917], [7.664, 0.091, 14.396]]}, "structure_after_r2SCAN": {"cell_angstrom": [10.5, 10.5, 30.0], "elements": "Si O O Si O O Si O O O O O O O O O O O Si Si O Si O O O O Si Si O O Si O O Si Si O Si O Si Si O O O O Si Si O O O O O O O Si Si O O O Si Si Si O O Si O O O Si O O O Si O Hf Hf O Hf O O O Hf O O Hf O O O O O O Hf Hf Hf O O O O Hf O Hf Hf O O Hf Hf O O Hf O Hf Hf O Hf O Hf O Hf O O O O O Hf O O Hf O O O Hf O O O O O O O O O O O Hf O Hf O Ra O Y O O O Ra Ra O Ra Ra O O Y Ra O", "tags": "11011001011100100110111101100100010001010000011110010010001101101000101011122212211221222112121122221112122112222112111122112212112121122122111211111111111111111", "positions_angstrom": [[3.395, 9.656, 11.221], [3.204, 6.737, 9.832], [6.627, 9.704, 5.514], [8.736, 0.093, 10.861], [9.617, 6.374, 11.962], [6.718, 4.893, 7.708], [4.509, 2.993, 8.422], [5.891, 2.915, 9.244], [7.6, 8.615, 7.806], [1.832, 7.232, 17.077], [4.919, 5.667, 11.374], [0.008, 5.154, 9.804], [5.556, 5.339, 5.371], [1.045, 4.351, 6.032], [3.465, 0.167, 12.423], [8.348, 3.036, 8.372], [1.243, 9.675, 5.645], [7.296, 4.775, 10.311], [10.0, 6.588, 10.421], [0.204, 8.68, 6.422], [7.103, 6.258, 12.394], [8.734, 9.631, 13.794], [3.766, 8.167, 11.845], [1.983, 9.768, 10.355], [4.457, 6.346, 7.491], [8.177, 1.55, 10.98], [3.604, 6.629, 11.384], [7.862, 9.688, 6.591], [9.864, 2.401, 6.335], [0.644, 2.834, 11.104], [4.021, 10.445, 8.531], [7.293, 3.114, 5.923], [2.915, 6.08, 5.398], [0.494, 3.643, 9.82], [3.371, 5.82, 8.554], [4.822, 3.277, 6.842], [7.117, 3.914, 8.952], [10.056, 10.375, 9.921], [1.555, 5.878, 6.288], [6.434, 6.027, 10.959], [3.652, 4.265, 8.971], [3.831, 10.454, 5.411], [1.917, 5.953, 7.869], [3.85, 1.557, 8.62], [6.113, 4.17, 6.37], [2.313, 6.14, 13.893], [6.337, 7.261, 9.908], [0.577, 7.764, 10.341], [7.699, 9.421, 10.347], [1.891, 1.73, 6.264], [5.171, 9.845, 7.549], [0.886, 6.864, 14.195], [8.015, 0.734, 7.08], [0.844, 2.901, 6.768], [8.52, 6.561, 13.149], [9.223, 9.119, 5.913], [2.683, 10.059, 7.696], [0.941, 3.118, 8.382], [0.642, 9.221, 9.612], [7.585, 8.164, 9.354], [2.395, 0.167, 6.209], [2.505, 5.874, 12.288], [8.276, 8.052, 13.724], [8.362, 2.306, 6.901], [4.419, 9.868, 9.964], [4.749, 7.971, 5.492], [0.517, 7.113, 6.03], [4.431, 6.442, 5.877], [8.789, 7.074, 9.486], [0.293, 8.938, 8.029], [9.307, 10.094, 12.331], [5.069, 9.499, 5.95], [6.11, 8.846, 19.75], [8.373, 2.055, 20.421], [1.001, 8.461, 15.666], [3.34, 9.088, 22.778], [4.457, 7.339, 23.067], [5.822, 0.336, 24.539], [6.246, 6.069, 19.518], [3.338, 5.593, 22.778], [4.455, 0.338, 23.064], [0.937, 8.405, 19.888], [3.598, 5.627, 18.911], [7.121, 9.082, 24.168], [3.34, 2.09, 22.776], [1.657, 3.526, 19.996], [8.59, 5.585, 22.779], [5.866, 2.082, 22.581], [8.265, 0.332, 24.589], [8.683, 7.3, 21.044], [0.1, 4.92, 15.371], [1.872, 9.086, 24.171], [0.042, 7.484, 18.34], [3.016, 3.84, 24.591], [4.057, 1.959, 18.966], [3.565, 6.894, 14.556], [8.265, 3.831, 24.588], [4.455, 3.841, 23.064], [8.27, 7.334, 24.595], [7.117, 2.081, 24.165], [5.208, 0.156, 19.03], [9.179, 0.241, 20.996], [0.609, 4.072, 17.126], [1.869, 2.088, 24.166], [4.753, 7.467, 19.126], [0.573, 3.839, 24.54], [8.592, 9.082, 22.778], [2.405, 9.292, 20.654], [4.932, 7.41, 17.175], [9.709, 7.334, 23.07], [9.705, 3.833, 23.065], [0.62, 9.077, 22.587], [7.12, 5.583, 24.168], [5.624, 0.082, 17.168], [8.028, 9.109, 20.403], [3.021, 7.341, 24.597], [2.927, 2.046, 20.659], [6.999, 3.567, 20.176], [10.08, 3.153, 14.634], [7.09, 0.734, 19.568], [5.868, 9.08, 22.583], [5.828, 7.334, 24.541], [2.512, 5.453, 20.575], [8.917, 5.49, 18.843], [5.823, 3.837, 24.539], [1.869, 5.589, 24.17], [3.595, 9.262, 18.996], [0.616, 2.082, 22.583], [3.968, 3.914, 20.992], [-0.04, 4.108, 18.994], [5.867, 5.584, 22.582], [9.912, 6.646, 16.48], [0.618, 5.582, 22.585], [9.417, 3.901, 20.955], [2.264, 9.921, 15.342], [3.016, 0.34, 24.589], [8.589, 2.081, 22.775], [9.468, 2.28, 18.79], [0.578, 7.333, 24.546], [0.574, 0.338, 24.54], [8.697, 8.549, 18.676], [7.882, 5.45, 20.542], [3.54, 7.317, 20.922], [9.706, 0.333, 23.065], [10.03, 9.706, 14.741], [8.368, 0.282, 17.023], [8.718, 5.461, 14.286], [5.198, 3.978, 18.989], [0.254, 9.308, 17.303], [0.899, 5.89, 19.502], [2.107, 4.768, 14.78], [7.313, 6.259, 16.748], [7.919, 2.829, 13.19], [1.682, 0.606, 20.16], [1.718, 1.01, 17.481], [1.18, 1.205, 13.271], [5.222, 4.46, 16.926], [4.145, 0.36, 21.034], [3.512, 5.812, 16.594], [4.788, 9.37, 14.837], [7.547, 0.074, 14.305]]}, "run_times": ["melt and quench of 2 cells with the learned potential PET-MAD, 64 runs (161 atoms): 4,298 to 8,013 s each on 4 vCPUs (AMD EPYC).", "r²SCAN relaxation, 128 runs (161 atoms): 317 to 2,439 s each on 16 vCPUs (AMD EPYC, Intel Xeon).", "HSE06 single point, 4 runs (161 atoms): 705 to 939 s each on 16 vCPUs (AMD EPYC, Intel Xeon)."]}